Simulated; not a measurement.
{"formula": "YAsO3", "space_group": "R-3", "property": "spin–orbit splittings at the band edges", "method": {"name": "r²SCAN with spin–orbit coupling", "program": "dft", "known_error": "In our tests on 11 semiconductors with no atom heavier than tellurium, r²SCAN's split-off energies were typically 5% under the measured ones (in Carrier and Wei, arXiv:cond-mat/0403409), while its gaps are usually too narrow, and its spin splittings have had only one test against measurement (Sakano et al., arXiv:1205.3005)."}, "notes": ["The bands, and so the gap, were made self-consistent with spin–orbit coupling, with no atom moved.", "The crystal has an inversion, which with time reversal keeps every level twofold, so no band's spins are split.", "Coordinates of k are in the reciprocal axes of the conventional cell.", "The remaining notes are on the crystal's structure and ground state.", "The gap in r²SCAN+rVV10 is typically 20 to 30% too narrow, by our tests."], "caution": "The crystal's structure or ground state is in some doubt; see the notes after the results.", "structure": {"cell": {"a": 6, "c": 16.098}, "sites": [["Y", "6c", 0, 0, 0.133], ["As", "6c", 0, 0, 0.3139], ["O", "18f", 0.0506, 0.4972, 0.4154]], "relaxed_in": "r²SCAN+rVV10", "starting_structure": "a calculated one from the Alexandria database"}, "values": {"r²SCAN_gap_without_the_coupling_eV": 4.74, "r²SCAN_gap_with_the_coupling_eV": 4.74, "valence_top_at": "near k = (0.44, −0.19, 0.19)", "conduction_bottom_at": "near k = (0.39, 0.08, 1.08)", "valence_spin_splitting_meV": 0, "valence_spin_splitting_coefficient_α_eV_Å": 0, "conduction_spin_splitting_meV": 0, "conduction_spin_splitting_coefficient_α_eV_Å": 0}, "ground_state": {"method": "r²SCAN+rVV10", "program": "dft", "energy_above_hull_meV_per_atom": 156, "magnetic_order": "none"}, "notes_on_the_results": {"notes": ["Without the coupling, neither edge is a threefold level that lies clear of the other bands, so no split-off energy is given.", "The remaining notes are on the crystal's structure and ground state.", "Another structure of this formula, one built by analogy with a form of LaAsO₃, in space group P2_1/m, lies 82 meV per atom below the crystal."]}, "run_times": {"this_property": ["r²SCAN single point, 2 runs (10 atoms): 5 s (4×4×4 k-mesh) and 10 s (245 k-points) on 4 vCPUs (AMD EPYC).", "r²SCAN single point with band energies, 3 runs (10 atoms, 4×4×4 k-mesh): from 8 s (bands at 30 k-points) to 11 s (bands at 73 k-points) on 4 vCPUs (AMD EPYC), summing to 29 s.", "r²SCAN+SOC single point with band energies (10 atoms, 4×4×4 k-mesh, with a search for the band edges over many further k-points): 10 s on 16 vCPUs (AMD EPYC).", "Together these used 5.6 vCPU-minutes."]}}